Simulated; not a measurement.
{"formula": "Y6MnS8", "space_group": "Fm-3m", "property": "relaxed structure and formation energy", "method": {"name": "r²SCAN", "program": "dft", "known_error": "On magnetic metals in our tests, it missed measured formation enthalpies by 0.08 eV per atom and volumes by 2% on average. Its competing phases and elements may have used any of our builds. Put on one zero, their energies agreed within 0.13 meV per atom in nine of ten, but about one magnetic run in fifty ended in another state."}, "notes": ["A learned potential took the relaxation's first steps, and DFT finished it. No distortion of lower symmetry was looked for, except any that an order of spins or orbitals brings, so the crystal may be unstable against one.", "The hull is built from a list of measured and predicted phases of these elements, in the same method. Most of those were relaxed by a learned potential and then loosely by DFT, which in a few left the potential's cell as it was.", "In our tests the cohesive energies of 22 transition metals missed by 0.4 eV per atom on average, and a compound carries its elements' errors in proportion.", "The states at the Fermi level are averaged over about 0.1 eV.", "A label such as S1 counts that element's sites, in the structure's order.", "Our list of phases has no other structure of this formula, so none was compared.", "Without a U, r²SCAN can turn an insulating sulfide or selenide with moments into a metal, as r²SCAN did GaV₄S₈ in our tests, though most such metals had no gap in HSE06 either.", "r²SCAN can give a metal moments that are too large, or that the real one lacks, and can choose the wrong order."], "caution": "Some of these results are doubtful; see the notes after them.", "structure": {"cell": {"a": 10.982}, "sites": [["Y", "24d", 0, 0.25, 0.25], ["Mn", "4a", 0, 0, 0], ["S", "8c", 0.25, 0.25, 0.25], ["S", "24e", 0.2414, 0, 0]], "relaxed_in": "r²SCAN", "before_relaxation": {"source": "a calculated one from the Alexandria database", "space_group": "Fm-3m", "cell": {"a": 11.002}, "sites": [["Y", "24d", 0, 0.25, 0.25], ["Mn", "4a", 0, 0, 0], ["S", "8c", 0.25, 0.25, 0.25], ["S", "24e", 0.2417, 0, 0]]}}, "values": {"formation_energy_eV_per_atom": -2.185, "energy_above_hull_meV_per_atom": 44, "cohesive_energy_eV_per_atom": 5.62, "band_gap_eV": 0.0, "states_at_fermi_level_per_eV_per_atom": 0.24, "unenhanced_sommerfeld_coefficient_mJ_per_K2_per_mol_of_atoms": 0.58, "density_g_per_cm3": 4.24, "volume_Å3_per_atom": 22.07, "magnetic_order": "antiferromagnetic", "kind_of_order_is_decided_in_this_method": false, "net_moment_μB_per_formula_unit": 0.0, "dimensions_of_bonding": 3, "is_polar": false, "nearest_neighbours_Å": {"Mn–S": 2.65, "Y–S": 2.75}, "neighbours": {"Y": "6 S at 2.75 Å [YS₆ octahedron, angles 86 to 94°]", "Mn": "6 S at 2.65 Å [MnS₆ octahedron]", "S1": "6 Y at 2.75 Å", "S2": "1 Mn at 2.65 Å and 4 Y at 2.75 Å"}, "shortest_distances_of_other_pairs_Å": {"Y–Y": 3.88, "Y–Mn": 3.88}, "lowest_mixture_of_other_formulas": [{"formula": "Y3S4", "space_group": "C2/m", "share_of_atoms": 0.933, "formation_energy_eV_per_atom": -2.388, "structure_is_by_analogy": true}, {"formula": "Mn", "share_of_atoms": 0.067}], "energy_above_that_mixture_meV_per_atom": 44}, "notes_on_the_results": {"notes": ["Through its 6 S, Y shares edges with 8 Y and 2 Mn, and corners with 6 Y (Y–S–Y 176 to 180°). Through its 6 S, Mn shares edges with 12 Y.", "The formation energy is relative to hcp Y (ferromagnetic in r²SCAN, unlike the real metal; the moments lower that metal by about 40 meV per Y atom), antiferromagnetic δ-Mn (lower in r²SCAN than its usual form) and orthorhombic S₈.", "The magnetic order is undecided, since the lowest states are too close to rank with confidence."]}, "run_times": {"relaxation_and_ground_state": ["The learned potential PET-OMat, first guess at the structure, which DFT may not use (15 atoms): 9 s on 4 vCPUs (AMD EPYC).", "r²SCAN single point, 8 runs (15 atoms, spin-polarised): from 9 s (128 k-points, light settings) to 16 s (4×4×4 k-mesh, light settings) on 4 vCPUs (AMD EPYC), summing to 93 s.", "r²SCAN single point, 9 runs (spin-polarised): from 7 s (15 atoms, 7×7×7 k-mesh) to 45 s (30 atoms, 216 k-points) on 16 vCPUs (AMD EPYC), summing to 2.3 min.", "r²SCAN relaxation, 6 runs (spin-polarised): from 8 s (15 atoms, 5×5×5 k-mesh, 5 steps) to 49 s (30 atoms, 150 k-points, 3 steps) on 16 vCPUs (AMD EPYC), summing to 2.5 min.", "r²SCAN single point with band energies (30 atoms, 216 k-points, bands at 42 k-points, spin-polarised): 57 s on 16 vCPUs (AMD EPYC).", "Together these used 98 vCPU-minutes."]}}